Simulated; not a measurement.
{"case": "B in place of Ge at the interface of NiGe(010) on Ge(001)", "method": "The results below are calculated by density functional theory, and not measured. Each follows the name of its functional. The learned potential PET-MAD relaxed 255 starting structures. From its lowest, undistorted sites and displacements of the best, r²SCAN in our DFT code (PAW, 500 eV, Gaussian smearing of 0.1 eV) relaxed 33 to 0.02 eV/Å on a shifted 3×3 k-mesh, and gave the listed sites' values on 5×5. The slab has a dipole correction. Its two ends are held, at the distance that PET-MAD's relaxation or else the clean cell gave, unless r²SCAN's stress across it was over 0.3 GPa and so reset that. HSE06, also in our DFT code, ran on the whole cell at r²SCAN's structures. Its value is its difference from r²SCAN on 2×2, added to r²SCAN's. Taking that on 2×2 with another shift instead moves the energies and shifts that are given by up to 0.09 eV. For 4 of HSE06's sites our DFT code warned that a state with a gap or unpaired electrons might lie lower, which wasn't pursued. Band edges are the bulk crystal's in the same functional, placed in the cell by the potential at its atoms. For the lower density, only each region's lowest site, and any undistorted rival of a distorted one, were relaxed again by r²SCAN in a wider cell, with spin where they had it and values on 3×3. The meshes leave a change of under about 0.03 eV between the densities unresolved. A site has spin only where a moment is given. Nothing has spin–orbit coupling.", "check_against_measurements": "This method failed its check against measurements: r²SCAN missed 14 segregation and partition energies at silicides and germanides by 0.46 eV (root mean square), against 0.28 eV for guessing zero, though nearly all of those rest on one study each and about half weren't at equilibrium. Its shifts at the lowest site missed 22 measured changes in the effective barrier, mostly at unknown densities of dopant, by 0.26 eV, against 0.29 eV for guessing no change, and had the right sign for only 11 of the 15 that were 0.1 eV or more. No measurement tested the segregation energy from the semiconductor's interior, which site is lowest, the barriers themselves, or any value in HSE06 or at the lower density.", "numerical_checks": "In 24 cases at contacts, r²SCAN single points in VASP came within 0.08 eV of our DFT code's for one segregation energy each and any shift, and a finer k-mesh moved those by up to 0.04 eV. A longer search found no lower site for that energy but for a form of Se in Si that only a dense sheet can take. A slab thinner by a fifth moved four dopants' energies at one contact by up to 0.07 eV from the semiconductor's interior and 0.13 eV from the metal's.", "limits": "This is one ordered interface at 0 K, with one dopant atom in each cell. It has no steps, dislocations, vacancies, clusters or second phases, which can dominate a real sample, and nothing tests whether so much of the dopant would dissolve.", "interface": "Calculated figures here are r²SCAN's, unless another method is named. NiGe (MnP type, space group Pnma, with a = 5.31, b = 3.45 and c = 5.80 Å before straining) is laid with its (010) face on Ge(001), and its [0 0 1] direction along the semiconductor's [1 0 0]. The semiconductor has r²SCAN's own lattice, and the contact is strained to fit it, by −2.2% along that direction and +6.9% across it. This orientation was picked because it fits a small cell, and needn't be the one in which a real film grows. The Ge ends in a plane of 4 Ge. The next plane has 2 Ge, and the one over it 4 Ni and 4 Ge. At the interface, 2 Ge lie off the contact's own sites, and are counted with it. The bonds from the semiconductor to the contact, up to 1.2 times the sum of the covalent radii, are 6 Ge–Ni of 2.45 to 2.54 Å and 4 Ge–Ge of 2.48 to 2.53 Å. The slab has 30 Å of the semiconductor under 16 Å of the contact. The contact's far face is held on the strained crystal's sites, and is bare. Hydrogen closes every bond of the semiconductor's far face. The learned potential PET-MAD searched over where each crystal ends and how the two lie, with single atoms of Ni and Ge added or removed, and r²SCAN relaxed 10 of its lowest structures. The lowest of those was taken. Short anneals with that potential then found no lower arrangement of the same atoms. The search may have missed a lower structure, and kept only abrupt ones, so any mixing or further reaction of the two crystals is left out. The structure wasn't compared with a measured one.", "definitions": "The segregation energy is that of the cell with B on the lowest site found at the interface, less that with it on the lowest found in one side's interior, both in place of Ge. It is negative where the dopant prefers the interface, which reaches from about 3.9 Å under the boundary to 4.3 Å over it. The boundary is the height at which Ge, below, meets NiGe. The energies in sites count from that lowest site at the interface. Every cell is neutral and has one dopant, so in an interior too the dopants form a sheet. Its carriers can pass to the other side, 1 to 2 nm away, so that reference isn't a bulk crystal's at a set Fermi level. The shift is the doped cell's barrier for electrons less the clean cell's, from the electrostatic potential at the deep atoms of each side, so that it includes any band bending in the first 1 to 2 nm. The barrier for holes changes by as much the other way. A barrier lies between the Fermi level and a band edge of bulk Ge, and is negative where the Fermi level is in that band. B was also tried in place of Ni or as an interstitial, with DFT only where the potential put that near the lowest. Sites that replace different atoms are compared at the chemical potentials that the crystals Ge and NiGe set.", "warnings": ["HSE06 had a coarse k-mesh here, on which other contacts' shifts were up to about 0.1 eV off.", "Some of these results are doubtful; see the notes after them."], "dopant_density_in_1e14_per_cm2": 1.55, "segregation_energy_eV": {"from the interior of Ge": {"r2SCAN": -0.76, "HSE06": -0.84}, "from the interior of NiGe": {"r2SCAN": -0.74, "HSE06": -0.95}}, "electron_barrier_shift_eV": {"r2SCAN": 0.04, "HSE06": 0.05}, "lowest_site_at_the_interface": {"relaxed_in": "r2SCAN", "place": "the first atomic layer of NiGe", "sort": "in place of Ge", "height_over_the_boundary_A": 0.8, "neighbours": "4 Ge at 2.05 to 2.34 Å and 1 Ni at 2.18 Å", "replaces_atom": 101, "moved_off_that_site_A": 0.4}, "partition_energy_eV": {"inside NiGe less inside Ge": {"r2SCAN": -0.01, "HSE06": 0.11}}, "barriers_eV": {"r2SCAN": {"clean": {"for electrons": 0.35, "for holes": 0.01}, "doped": {"for electrons": 0.39, "for holes": -0.03}}, "HSE06": {"clean": {"for electrons": 0.64, "for holes": 0.11}, "doped": {"for electrons": 0.69, "for holes": 0.06}}}, "at_a_lower_density_in_r2SCAN": {"dopant_density_in_1e14_per_cm2": 0.78, "segregation_energy_eV": {"from the interior of Ge": -0.63, "from the interior of NiGe": -0.8}, "electron_barrier_shift_eV": 0.01, "neighbours_at_the_interface": "4 Ge at 2.05 to 2.30 Å and 1 Ni at 2.20 Å"}, "sites": [{"relaxed_in": "r2SCAN", "place": "the interior of Ge", "sort": "in place of Ge", "height_over_the_boundary_A": -16.0, "neighbours": "4 Ge at 2.16 Å", "replaces_atom": 40, "counts_as_the_interface": false, "energy_eV": {"r2SCAN": 0.76, "HSE06": 0.84}, "raises_the_upper_ends_levels_against_the_lowers_by_eV": {"r2SCAN": -0.25}}, {"relaxed_in": "r2SCAN", "place": "the seventh atomic layer of Ge", "sort": "in place of Ge", "height_over_the_boundary_A": -8.9, "neighbours": "4 Ge at 2.16 Å", "replaces_atom": 45, "counts_as_the_interface": false, "energy_eV": {"r2SCAN": 0.7}, "raises_the_upper_ends_levels_against_the_lowers_by_eV": {"r2SCAN": -0.13}}, {"relaxed_in": "r2SCAN", "place": "the third atomic layer of Ge", "sort": "in place of Ge", "height_over_the_boundary_A": -3.2, "neighbours": "4 Ge at 2.13 to 2.19 Å", "replaces_atom": 76, "counts_as_the_interface": true, "energy_eV": {"r2SCAN": 0.59, "HSE06": 0.56}, "electron_barrier_shift_eV": {"r2SCAN": 0.11, "HSE06": 0.16}}, {"relaxed_in": "r2SCAN", "place": "the first atomic layer of Ge", "sort": "in place of Ge", "height_over_the_boundary_A": -0.3, "neighbours": "3 Ge at 2.14 to 2.23 Å and 2 Ni at 2.18 to 2.22 Å", "replaces_atom": 84, "counts_as_the_interface": true, "energy_eV": {"r2SCAN": 0.89}, "electron_barrier_shift_eV": {"r2SCAN": 0.06}}, {"relaxed_in": "r2SCAN", "place": "the first atomic layer of NiGe", "sort": "in place of Ge", "height_over_the_boundary_A": 0.8, "neighbours": "4 Ge at 2.05 to 2.34 Å and 1 Ni at 2.18 Å", "replaces_atom": 101, "moved_off_that_site_A": 0.4, "counts_as_the_interface": true, "energy_eV": {"r2SCAN": 0.0, "HSE06": 0.0}, "electron_barrier_shift_eV": {"r2SCAN": 0.04, "HSE06": 0.05}}, {"relaxed_in": "r2SCAN", "place": "the second atomic layer of NiGe", "sort": "in place of Ge", "height_over_the_boundary_A": 2.1, "neighbours": "4 Ni at 2.04 to 2.16 Å and 1 Ge at 2.11 Å", "replaces_atom": 88, "counts_as_the_interface": true, "energy_eV": {"r2SCAN": 0.16}, "electron_barrier_shift_eV": {"r2SCAN": 0.02}}, {"relaxed_in": "r2SCAN", "place": "the second atomic layer of NiGe", "sort": "in place of Ge", "height_over_the_boundary_A": 2.3, "neighbours": "4 Ni at 2.04 to 2.14 Å and 1 Ge at 2.28 Å", "replaces_atom": 87, "moved_off_that_site_A": 0.4, "counts_as_the_interface": true, "energy_eV": {"r2SCAN": 0.26}, "electron_barrier_shift_eV": {"r2SCAN": 0.02}}, {"relaxed_in": "r2SCAN", "place": "the interior of NiGe", "sort": "in place of Ge", "height_over_the_boundary_A": 8.4, "neighbours": "5 Ni at 2.03 to 2.15 Å", "replaces_atom": 133, "counts_as_the_interface": false, "energy_eV": {"r2SCAN": 0.74, "HSE06": 0.95}}, {"relaxed_in": "r2SCAN", "place": "the interior of NiGe", "sort": "in place of Ge", "height_over_the_boundary_A": 10.1, "neighbours": "5 Ni at 2.05 to 2.15 Å", "replaces_atom": 142, "counts_as_the_interface": false, "energy_eV": {"r2SCAN": 0.75}}], "change_in_an_electrons_potential_energy": {"about": "In r²SCAN, with the dopant on that lowest site: the median over the other atoms in slices of 4 Å, against the deep atoms of Ge.", "height_over_the_boundary_A": [-29, -26, -22, -17, -14, -10, -6, -2, 2, 6, 10, 14, 17], "eV": [0.0, 0.0, 0.0, 0.0, 0.01, 0.01, 0.02, 0.06, -0.01, -0.03, -0.04, -0.04, -0.04]}, "structures": {"about": "Cartesian positions in Å, both relaxed in r²SCAN. The doped one has the lowest site at the interface, and began from PET-MAD's relaxed structure. Atoms count from 1.", "cell": [[8.0261, 0.0, 0.0], [0.0, 8.0261, 0.0], [0.0, 0.0, 61.1142]], "boundary_z": 37.95, "held_atoms": [1, 2, 8, 9, 15, 16, 22, 23, 29, 30, 31, 32, 33, 34, 35, 36, 144, 145, 148, 149, 151, 152, 153, 154, 168, 169, 172, 173, 175, 176, 177, 178], "clean": ["Ge 3.985 5.715 7.808", "Ge 5.991 2.055 9.137", "Ge 5.990 4.057 10.553", "Ge 7.996 8.018 11.969", "Ge 7.996 1.998 13.388", "Ge 1.976 6.015 14.808", "Ge 1.975 8.021 16.228", "Ge 3.984 1.701 7.810", "Ge 5.990 6.068 9.138", "Ge 5.990 0.044 10.553", "Ge 7.996 4.005 11.969", "Ge 7.996 6.011 13.388", "Ge 1.976 2.002 14.808", "Ge 1.975 4.008 16.229", "Ge 7.997 5.714 7.810", "Ge 1.977 2.055 9.137", "Ge 1.977 4.057 10.553", "Ge 3.983 8.018 11.969", "Ge 3.983 1.998 13.388", "Ge 5.989 6.015 14.808", "Ge 5.988 8.021 16.229", "Ge 7.997 1.702 7.808", "Ge 1.979 6.068 9.137", "Ge 1.977 0.044 10.552", "Ge 3.983 4.005 11.969", "Ge 3.983 6.011 13.388", "Ge 5.989 2.002 14.808", "Ge 5.988 4.008 16.228", "H 3.984 4.208 7.546", "H 3.985 6.365 6.424", "H 3.985 2.345 6.423", "H 3.983 0.193 7.555", "H 7.997 6.357 6.423", "H 7.998 4.206 7.557", "H 7.997 2.353 6.425", "H 7.997 0.195 7.545", "Ge 3.982 4.007 17.649", "Ge 3.981 6.013 19.071", "Ge 5.987 1.998 20.492", "Ge 5.987 4.005 21.912", "Ge 7.994 8.017 23.334", "Ge 7.992 1.996 24.757", "Ge 1.972 6.005 26.178", "Ge 1.973 8.015 27.591", "Ge 3.988 4.002 29.017", "Ge 3.981 8.020 17.650", "Ge 3.981 2.000 19.071", "Ge 5.987 6.012 20.492", "Ge 5.986 8.018 21.915", "Ge 7.991 4.004 23.335", "Ge 7.992 6.010 24.756", "Ge 1.973 2.000 26.177", "Ge 1.970 4.002 27.607", "Ge 3.969 8.012 29.023", "Ge 7.994 4.007 17.650", "Ge 7.994 6.013 19.071", "Ge 1.974 1.999 20.492", "Ge 1.973 4.005 21.915", "Ge 3.978 8.017 23.335", "Ge 3.979 1.997 24.756", "Ge 5.986 6.013 26.178", "Ge 5.983 8.015 27.607", "Ge 7.982 3.999 29.023", "Ge 7.995 8.020 17.649", "Ge 7.994 2.000 19.071", "Ge 1.974 6.011 20.492", "Ge 1.974 8.018 21.912", "Ge 3.981 4.004 23.334", "Ge 3.979 6.009 24.757", "Ge 5.985 1.992 26.178", "Ge 5.986 4.002 27.591", "Ge 8.001 8.015 29.017", "Ge 3.977 6.003 30.444", "Ge 5.981 1.965 31.864", "Ge 5.987 4.000 33.226", "Ge 0.027 -0.008 34.689", "Ge 7.961 1.966 36.166", "Ge 1.948 5.581 37.628", "Ge 3.978 1.997 30.438", "Ge 5.988 6.033 31.862", "Ge 5.971 8.010 33.342", "Ge 7.919 3.984 34.728", "Ge 8.013 6.022 36.116", "Ge 2.004 2.338 37.580", "Ni 1.621 3.924 39.402", "Ni 3.011 1.467 39.757", "Ge 3.442 7.171 39.843", "Ge 3.871 3.699 39.835", "Ni 1.663 7.897 41.412", "Ni 1.603 3.942 43.043", "Ni 3.154 1.412 42.972", "Ni 3.164 5.394 41.358", "Ge 0.844 5.525 41.235", "Ge 3.316 7.098 43.036", "Ge 3.941 3.741 43.020", "Ge 1.482 2.252 41.350", "Ni 1.658 7.904 44.644", "Ni 3.160 5.394 44.689", "Ge 0.808 5.582 44.674", "Ge 1.494 2.205 44.670", "Ge 5.664 3.999 38.279", "Ge 7.990 1.990 30.444", "Ge 1.968 5.978 31.864", "Ge 1.974 8.013 33.226", "Ge 4.040 4.005 34.689", "Ge 3.948 5.979 36.166", "Ge 5.961 1.568 37.628", "Ge 7.991 6.010 30.438", "Ge 1.975 2.020 31.862", "Ge 1.958 3.997 33.342", "Ge 3.906 7.997 34.728", "Ge 4.000 2.009 36.116", "Ge 6.017 6.352 37.580", "Ni 5.634 7.937 39.402", "Ni 7.024 5.480 39.757", "Ge 7.455 3.158 39.843", "Ge 7.885 7.712 39.835", "Ni 5.676 3.884 41.412", "Ni 5.616 7.955 43.043", "Ni 7.167 5.425 42.972", "Ni 7.177 1.381 41.358", "Ge 4.857 1.512 41.235", "Ge 7.329 3.085 43.036", "Ge 7.954 7.754 43.020", "Ge 5.495 6.265 41.350", "Ni 5.671 3.891 44.644", "Ni 7.173 1.381 44.689", "Ge 4.821 1.569 44.674", "Ge 5.507 6.218 44.670", "Ge 1.651 8.012 38.279", "Ni 5.644 7.931 46.319", "Ni 7.140 5.427 46.346", "Ge 7.312 3.100 46.333", "Ge 7.992 7.752 46.331", "Ni 5.672 3.890 48.016", "Ni 5.629 7.937 49.647", "Ni 7.141 5.429 49.650", "Ni 7.174 1.380 47.969", "Ge 4.839 1.558 47.992", "Ge 7.332 3.082 49.636", "Ge 7.960 7.753 49.637", "Ge 5.490 6.231 47.989", "Ni 5.668 3.887 51.264", "Ni 5.629 7.942 52.956", "Ni 7.132 5.433 52.956", "Ni 7.174 1.377 51.282", "Ge 4.840 1.564 51.323", "Ge 7.310 3.095 52.956", "Ge 7.966 7.765 52.956", "Ge 5.484 6.222 51.320", "Ni 5.661 3.897 54.614", "Ni 7.165 1.387 54.614", "Ge 4.827 1.565 54.614", "Ge 5.484 6.234 54.614", "Ni 1.631 3.918 46.319", "Ni 3.127 1.414 46.346", "Ge 3.299 7.114 46.333", "Ge 3.979 3.739 46.331", "Ni 1.659 7.903 48.016", "Ni 1.616 3.924 49.647", "Ni 3.128 1.416 49.650", "Ni 3.161 5.393 47.969", "Ge 0.826 5.571 47.992", "Ge 3.319 7.095 49.636", "Ge 3.947 3.740 49.637", "Ge 1.477 2.218 47.989", "Ni 1.655 7.900 51.264", "Ni 1.616 3.929 52.956", "Ni 3.119 1.419 52.956", "Ni 3.161 5.390 51.282", "Ge 0.827 5.577 51.323", "Ge 3.296 7.108 52.956", "Ge 3.953 3.752 52.956", "Ge 1.471 2.209 51.320", "Ni 1.648 7.910 54.614", "Ni 3.151 5.400 54.614", "Ge 0.814 5.578 54.614", "Ge 1.470 2.221 54.614"], "doped": ["Ge 3.985 5.715 7.943", "Ge 5.991 2.055 9.273", "Ge 5.988 4.057 10.688", "Ge 7.994 8.017 12.105", "Ge 7.992 1.997 13.524", "Ge 1.972 6.013 14.945", "Ge 1.970 8.020 16.365", "Ge 3.984 1.701 7.945", "Ge 5.990 6.068 9.273", "Ge 5.988 0.044 10.688", "Ge 7.994 4.004 12.105", "Ge 7.992 6.010 13.524", "Ge 1.972 2.001 14.945", "Ge 1.969 4.006 16.366", "Ge 7.998 5.714 7.945", "Ge 1.977 2.055 9.273", "Ge 1.975 4.057 10.688", "Ge 3.981 8.017 12.105", "Ge 3.979 1.997 13.524", "Ge 5.985 6.014 14.945", "Ge 5.983 8.019 16.366", "Ge 7.997 1.702 7.943", "Ge 1.979 6.068 9.273", "Ge 1.975 0.044 10.688", "Ge 3.981 4.004 12.105", "Ge 3.979 6.010 13.524", "Ge 5.985 2.001 14.945", "Ge 5.983 4.006 16.366", "H 3.984 4.208 7.681", "H 3.985 6.365 6.559", "H 3.985 2.345 6.558", "H 3.983 0.193 7.691", "H 7.997 6.357 6.559", "H 7.998 4.206 7.692", "H 7.997 2.353 6.560", "H 7.998 0.195 7.680", "Ge 3.975 4.004 17.787", "Ge 3.973 6.011 19.208", "Ge 5.979 1.994 20.629", "Ge 5.978 4.001 22.048", "Ge 7.983 8.012 23.475", "Ge 7.980 1.994 24.895", "Ge 1.961 5.997 26.314", "Ge 1.961 8.009 27.721", "Ge 3.966 3.994 29.169", "Ge 3.975 8.017 17.786", "Ge 3.973 1.997 19.208", "Ge 5.979 6.010 20.629", "Ge 5.977 8.014 22.053", "Ge 7.981 3.999 23.471", "Ge 7.980 6.002 24.894", "Ge 1.962 1.997 26.313", "Ge 1.957 3.996 27.747", "Ge 3.956 8.004 29.151", "Ge 7.989 4.004 17.787", "Ge 7.987 6.011 19.208", "Ge 1.966 1.995 20.630", "Ge 1.964 4.001 22.051", "Ge 3.970 8.012 23.476", "Ge 3.969 1.996 24.894", "Ge 5.974 6.001 26.319", "Ge 5.970 8.008 27.738", "Ge 7.976 3.994 29.172", "Ge 7.989 8.017 17.786", "Ge 7.987 1.996 19.208", "Ge 1.966 6.009 20.630", "Ge 1.964 8.014 22.053", "Ge 3.972 4.000 23.470", "Ge 3.969 6.002 24.895", "Ge 5.973 1.992 26.319", "Ge 5.972 3.996 27.745", "Ge 7.988 8.010 29.144", "Ge 3.955 6.007 30.585", "Ge 5.965 1.952 31.992", "Ge 5.979 3.995 33.334", "Ge -0.038 -0.028 34.890", "Ge 7.882 1.994 36.314", "Ge 1.910 5.558 37.688", "Ge 3.956 1.976 30.579", "Ge 5.974 6.034 31.987", "Ge 5.957 8.002 33.477", "Ge 7.918 3.962 34.821", "Ge 7.912 5.950 36.260", "Ge 1.987 2.346 37.626", "Ni 1.695 3.894 39.461", "Ni 3.065 1.471 39.763", "Ge 3.428 7.147 39.849", "Ge 3.985 3.712 39.728", "Ni 1.649 7.917 41.378", "Ni 1.624 3.941 43.043", "Ni 3.158 1.412 42.987", "Ni 3.179 5.358 41.352", "Ge 0.859 5.531 41.248", "Ge 3.295 7.101 43.023", "Ge 3.969 3.735 43.011", "Ge 1.511 2.256 41.351", "Ni 1.669 7.908 44.670", "Ni 3.170 5.394 44.679", "Ge 0.818 5.588 44.675", "Ge 1.501 2.210 44.673", "B 5.779 4.012 38.774", "Ge 7.979 1.973 30.582", "Ge 1.951 5.999 32.018", "Ge 1.949 8.006 33.445", "Ge 4.019 4.014 34.770", "Ge 3.925 5.947 36.280", "Ge 5.900 1.860 37.872", "Ge 7.983 6.017 30.576", "Ge 1.956 1.982 32.012", "Ge 1.942 3.985 33.439", "Ge 3.931 8.010 34.910", "Ge 4.019 2.067 36.238", "Ge 5.920 5.911 37.751", "Ni 5.585 7.965 39.469", "Ni 7.001 5.473 39.844", "Ge 7.454 3.173 39.798", "Ge 7.827 7.707 39.826", "Ni 5.685 3.896 41.397", "Ni 5.624 7.960 43.081", "Ni 7.175 5.440 42.981", "Ni 7.206 1.399 41.379", "Ge 4.874 1.532 41.280", "Ge 7.339 3.109 43.032", "Ge 7.976 7.766 43.024", "Ge 5.470 6.284 41.398", "Ni 5.681 3.888 44.670", "Ni 7.183 1.395 44.673", "Ge 4.824 1.585 44.681", "Ge 5.510 6.206 44.677", "Ge 1.638 8.013 38.330", "Ni 5.650 7.937 46.294", "Ni 7.151 5.428 46.354", "Ge 7.325 3.098 46.338", "Ge 7.991 7.759 46.331", "Ni 5.674 3.896 48.011", "Ni 5.635 7.939 49.661", "Ni 7.144 5.434 49.642", "Ni 7.179 1.381 47.978", "Ge 4.849 1.554 47.992", "Ge 7.332 3.089 49.637", "Ge 7.969 7.755 49.639", "Ge 5.495 6.243 47.986", "Ni 5.672 3.888 51.268", "Ni 5.629 7.942 52.956", "Ni 7.132 5.433 52.956", "Ni 7.175 1.379 51.281", "Ge 4.839 1.568 51.324", "Ge 7.310 3.095 52.956", "Ge 7.966 7.765 52.956", "Ge 5.489 6.220 51.322", "Ni 5.661 3.897 54.614", "Ni 7.165 1.387 54.614", "Ge 4.827 1.565 54.614", "Ge 5.484 6.234 54.614", "Ni 1.637 3.927 46.320", "Ni 3.133 1.415 46.355", "Ge 3.310 7.108 46.338", "Ge 3.977 3.745 46.340", "Ni 1.662 7.907 48.008", "Ni 1.619 3.925 49.660", "Ni 3.131 1.421 49.644", "Ni 3.169 5.394 47.990", "Ge 0.836 5.573 47.996", "Ge 3.322 7.106 49.638", "Ge 3.956 3.737 49.639", "Ge 1.479 2.225 47.992", "Ni 1.660 7.900 51.269", "Ni 1.616 3.929 52.956", "Ni 3.119 1.420 52.956", "Ni 3.163 5.392 51.275", "Ge 0.825 5.581 51.322", "Ge 3.297 7.108 52.956", "Ge 3.953 3.752 52.956", "Ge 1.473 2.206 51.324", "Ni 1.648 7.910 54.614", "Ni 3.152 5.400 54.614", "Ge 0.814 5.578 54.614", "Ge 1.471 2.221 54.614"]}, "notes_on_the_results": {"warnings": ["In r²SCAN the Fermi level of the clean and doped cells lies at or past a band edge of Ge. Carriers then limit the shift, which depends on the method's gap and the slab's thickness."]}, "run_times": ["r²SCAN relaxation in our DFT code, 36 runs (178 to 179 atoms): 524 to 1,942 s each on 16 vCPUs (AMD EPYC).", "search of the dopant's sites with the learned potential PET-MAD (178 atoms): 750 s on 16 vCPUs (AMD EPYC).", "r²SCAN single point in our DFT code, 12 runs (2 to 178 atoms): 5 to 231 s each on 16 vCPUs (AMD EPYC).", "r²SCAN single point in our DFT code, 13 runs (178 atoms): 239 to 643 s each on 32 vCPUs (AMD EPYC).", "HSE06 single point in our DFT code, 10 runs (178 atoms): 353 to 459 s each on 32 vCPUs (AMD EPYC).", "r²SCAN relaxation in our DFT code, 7 runs (356 atoms): 485 to 1,366 s each on 32 vCPUs (AMD EPYC).", "r²SCAN single point in our DFT code, 5 runs (356 atoms): 321 to 725 s each on 60 vCPUs (Intel Xeon).", "r²SCAN band edges of a bulk crystal in our DFT code, 2 runs (2 atoms): 6 to 7 s each on 16 vCPUs (AMD EPYC).", "HSE06 band edges of a bulk crystal in our DFT code (2 atoms): 9 s on 16 vCPUs (AMD EPYC)."]}